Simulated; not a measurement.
{"formula": "RbAg2SbSe4", "space_group": "I-42m", "property": "effective masses", "method": {"name": "r²SCAN+rVV10 without spin–orbit coupling or phonons, as the bare bands' conductivity masses, averaged over each edge's carriers at 300 K", "program": "The DFT code and BoltzTraP2 26.3.1"}, "notes": ["A carrier's mass is the harmonic mean over directions.", "The distance to the next band is the least at one k-point, among the states within 0.1 eV of the edge.", "Coordinates of k are in the reciprocal axes of the conventional cell.", "The remaining notes are on the crystal's structure and ground state.", "r²SCAN+rVV10 puts Cu's and Ag's filled d levels too high, so such a compound's gap is typically 0.6 to 1.1 eV too narrow, and can close."], "caution": "Some of these results are doubtful; see the notes after them.", "values": {"electron_mass_mₑ": 0.2, "electron_masses_by_direction_mₑ": {"in the ab plane": 0.18, "along c": 0.26}, "electron_density_of_states_mass_mₑ": 0.19, "effective_density_of_conduction_states_at_300_K_per_cm3": 2.1e+18, "conduction_bottom_at": "Γ", "distance_to_the_next_conduction_band_eV": 2.11, "hole_mass_mₑ": 0.5, "hole_masses_by_direction_mₑ": {"in the ab plane": 0.41, "along c": 0.87}, "hole_density_of_states_mass_mₑ": 0.51, "effective_density_of_valence_states_at_300_K_per_cm3": 9.1e+18, "valence_top_at": "zone-boundary point k = (0, 0, 1)", "distance_to_the_next_valence_band_eV": 1.06}, "structure": {"cell": {"a": 7.202, "c": 8.834}, "sites": [["Rb", "2a", 0, 0, 0], ["Ag", "4d", 0, 0.5, 0.25], ["Sb", "2b", 0, 0, 0.5], ["Se", "8i", 0.2007, 0.2007, 0.3378]], "relaxed_in": "r²SCAN+rVV10", "starting_structure": "a calculated one from the Alexandria database"}, "ground_state": {"method": "r²SCAN+rVV10", "program": "dft", "energy_above_hull_meV_per_atom": 34, "magnetic_order": "none"}, "notes_on_the_results": {"notes": ["The gap of these bands, 0.16 eV, is well under HSE06's with spin–orbit coupling, 0.73, so a light band's mass is probably too light."], "on_the_method": {"known_error": "These bands' gap is far from HSE06's, which our tests don't cover, and a light band's mass can then be off by a factor of two or more."}}, "run_times": {"this_property": ["r²SCAN+rVV10 single point with band energies (8 atoms, 5×5×5 k-mesh, bands at 30 k-points): 21 s on 4 vCPUs (Intel Xeon).", "r²SCAN+rVV10 single point with band energies, 5 runs (8 atoms, 5×5×5 k-mesh): from 12 s (bands at 71 k-points) to 27 s (bands at 320 k-points) on 16 vCPUs (Intel Xeon), summing to 95 s.", "BoltzTraP2, band interpolation and Boltzmann transport (8 atoms, 2 bands, 230 irreducible k-points): 6 s on 4 vCPUs (Intel Xeon).", "Together these used 27 vCPU-minutes."]}}